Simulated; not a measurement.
{"formula": "Cs3K(SeO3)2", "space_group": "P-3m1", "property": "refractive index and optical absorption", "method": {"name": "r²SCAN by independent particles, moved to HSE06's gap, without excitons, local fields, phonons or spin–orbit coupling", "program": "dft", "known_error": "In our tests on 54 crystals with direct gaps over 1.2 eV, it missed the refractive index measured below the gap by 3% on average, while Abbe numbers were about a quarter too high, and absorption near the edge was often only half the measured."}, "notes": ["The remaining notes are on the crystal's structure and ground state.", "The gap in r²SCAN is typically 20 to 30% too narrow, by our tests."], "structure": {"cell": {"a": 6.418, "c": 7.827}, "sites": [["Cs", "1a", 0, 0, 0], ["Cs", "2d", "1/3", "2/3", 0.3434], ["K", "1b", 0, 0, 0.5], ["Se", "2d", "1/3", "2/3", 0.8037], ["O", "6i", 0.1947, 0.8053, 0.7128]], "relaxed_in": "r²SCAN", "starting_structure": "a calculated one, made by putting other elements into a structure from the Materials Project or the Crystallography Open Database and relaxing it with the learned potential PET-OMat"}, "values": {"refractive_index_at_long_wavelengths": 1.67, "electronic_permittivity": 2.79, "refractive_index_at_589_nm": 1.69, "refractive_index_at_589_nm_by_polarisation": {"across c": 1.72, "along c": 1.64}, "birefringence_at_long_wavelengths": 0.078, "birefringence_at_589_nm": 0.083, "abbe_number": 42, "onset_of_direct_absorption_at_1_per_μm_eV": 5.58, "onset_above_band_gap_eV": 0.05, "onset_of_direct_absorption_at_10_per_μm_eV": 5.68, "direct_absorption_at_589_nm_per_μm": 0, "efficiency_of_an_ideal_solar_cell_0.5_μm_thick_by_direct_absorption_percent": 0.0}, "ground_state": {"method": "r²SCAN", "program": "dft", "energy_above_hull_meV_per_atom": 0, "magnetic_order": "none"}, "notes_on_the_results": {"notes": ["Every transition is moved up by 0.92 eV, which makes the least direct gap 5.54 eV, as in HSE06. That is also its band gap, to within 0.02 eV.", "The transition across r²SCAN's least direct gap, at A, is forbidden or nearly so: its Kane energy 2|p|²/m is under 0.01 eV. The first transition at that point whose mean Kane energy is 1 eV or more lies 0.82 eV higher.", "The polarisations' onsets lie close together: their spread, from where one reaches 1 per μm to where all do, is 0.02 eV.", "Up to 13 eV, the mean ε₂, smoothed by 0.1 eV, has 6 peaks, of which the lowest in energy and the most prominent are 1.5 at 5.8 eV, 1.9 at 6.3 eV, 2.2 at 8.0 eV and 3.3 at 10.4 eV.", "The onsets share the error of HSE06's gap. In our tests on crystals other than halides to which it gave 4 to 6 eV, HSE06 missed 14 measured band gaps by 0.4 eV on average, nearly always too narrow, and 28 edges of absorption by as much, either way."]}, "run_times": {"this_property": ["HSE06 single point with band energies (12 atoms, 18 k-points, bands at 2 k-points): 14 s on 16 vCPUs (AMD EPYC).", "r²SCAN single point with independent-particle optics (12 atoms, 72 k-points, 104 bands, k·p interpolation between the k-points): 37 s on 4 vCPUs (Intel Xeon).", "r²SCAN single point with independent-particle optics (12 atoms, 72 k-points, 1 k-point for the optics, 30 empty bands): 9 s on 4 vCPUs (AMD EPYC).", "Together these used 6.8 vCPU-minutes."]}}